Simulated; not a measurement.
{"formula": "Ba2VO4", "space_group": "P2_1/c", "property": "altermagnetism and spin splitting", "method": {"name": "r²SCAN+U (U = 1 eV on V)", "program": "dft", "known_error": "Its classing of a given order agreed with a second analysis for all 137 antiferromagnets in our tests, so it is as sure as the calculated order and structure."}, "notes": ["These values belong to the calculated collinear order, which may well not be the real one, and another order would have others.", "The remaining notes are on the crystal's structure and ground state.", "r²SCAN+U can choose the wrong magnetic order, or give one to a crystal that really has none.", "A U can give moments to a compound with one d electron that really has none, as it does the metal SrVO₃, and VO₂, whose ions really pair."], "caution": "The crystal's structure or ground state is in some doubt; see the notes after the results.", "values": {"is_altermagnet": false, "largest_spin_moment_within_a_sphere_μB": 0.69, "best_other_order_less_best_altermagnet_meV_per_magnetic_atom": -1.4}, "structure": {"cell": {"a": 6.129, "b": 7.69, "c": 11.643, "beta": 117.85}, "sites": [["Ba", "4e", 0.0266, 0.0043, 0.3029], ["Ba", "4e", 0.3154, 0.6564, 0.575], ["V", "4e", 0.3401, 0.2193, 0.5816], ["O", "4e", 0.1421, 0.178, 0.1353], ["O", "4e", 0.2467, 0.1739, 0.9268], ["O", "4e", 0.2905, 0.5078, 0.0825], ["O", "4e", 0.3358, 0.7407, 0.3316]], "relaxed_in": "r²SCAN+U (U = 1 eV on V)", "starting_structure": "a guess, made by putting other elements into another crystal's structure, and relaxing or resizing it with learned potentials"}, "ground_state": {"method": "r²SCAN+U", "program": "dft", "energy_above_hull_meV_per_atom": 0, "magnetic_order": "antiferromagnetic", "kind_of_order_is_decided_in_this_method": false}, "notes_on_the_results": {"notes": ["In the calculated order, spins are opposed in all of the V–V pairs at 4.72 Å and in all at 5.00 Å. The real crystal's pattern can be another.", "It isn't an altermagnet, since an inversion takes one spin's atoms to the other's, which makes the two spins' bands the same at every k-point. Of the orders that were searched, the best altermagnet lies 1.4 meV per V higher. That compares the best order of each sort on the structure and k-points of the search's rougher runs, and so leaves out what each gains by relaxing.", "The remaining notes are on the crystal's structure and ground state.", "The crystal's relaxation began in space group Pna2_1 with 28 atoms in the primitive cell, and didn't keep that symmetry.", "The lowest calculated mixture of competing phases rests on the fitted energy of V, with which that metal's compounds are usually off by 0.1 eV for each of its atoms, and seldom by over 0.3. Alloys and other metal-rich compounds of V are left out in r²SCAN+U, and one of them might lower the mixture.", "The magnetic order is undecided, since the lowest states are too close to rank with confidence.", "The gap depends on the order: in r²SCAN+U and on the same k-points, another state, with a net moment of 1.0 μB per formula unit, has a gap that is 0.13 eV narrower."]}}